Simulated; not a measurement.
{"formula": "NiAlAm3S7", "space_group": "P6_3", "property": "magnetic ground state among collinear orders", "method": {"name": "r²SCAN", "program": "dft", "known_error": "On compounds of Ce, Yb and the actinides in our tests, it told rightly whether a magnet has a net moment or is an antiferromagnet in 29 of 41, and gave moments to 30 of 43 that have no magnetic order."}, "notes": ["The moments are spins alone, and a site's is that within a sphere whose radius is about 0.4 of its atom's shortest bond.", "A label such as S1 counts that element's sites, in the structure's order.", "The values with spin–orbit coupling rest on a further run, with no atom moved and the spins started along c. All the others leave it out.", "Nearly all the compounds of Am from which the hull is built are copies of like elements' compounds, so a missing competing phase is likelier than usual.", "A partly filled 5f shell has several states in r²SCAN, and a calculation can end in one that is up to 0.1 eV per atom above the lowest, with another gap and another ranking of the magnetic orders. In our tests against measurement, r²SCAN bound trivalent americium too weakly, by about 0.8 eV for each Am atom, and tetravalent by 0.4. So it can make americium divalent where it really isn't.", "The moments on americium are the spins alone, without the orbital moment. In trivalent americium, the usual kind, the orbital moment cancels the spin, so americium may really have no moment.", "r²SCAN puts the filled 5f levels of americium too high and the empty ones too low, so the real gap may be much wider than r²SCAN's.", "With spin–orbit coupling a gap in r²SCAN is usually too narrow, so it needn't be nearer the real one than the gap without."], "caution": "Some of these results are doubtful; see the notes after them.", "structure": {"cell": {"a": 9.761, "c": 6.23}, "sites": [["Ni", "2a", 0, 0, 0], ["Al", "2b", "1/3", "2/3", 0.0904], ["Am", "6c", 0.1459, 0.3764, 0.661], ["S", "2b", "1/3", "2/3", 0.4501], ["S", "6c", 0.0937, 0.2229, 0.2603], ["S", "6c", 0.0935, 0.573, 0.9433]], "relaxed_in": "r²SCAN", "starting_structure": "a guess, made by putting other elements into another crystal's structure, with its cell estimated from like compounds, by learned potentials and a fit to DFT's volumes"}, "values": {"magnetic_order": "ferrimagnetic", "kind_of_order_is_decided_in_this_method": true, "net_moment_μB_per_formula_unit": 18.0, "magnetisation_T": 0.82, "site_moments_μB": {"Ni": [1.21, -1.34], "Am": 5.9, "S1": -0.08, "S2": [-0.1, -0.12], "S3": -0.07}, "with_spin_orbit": {"sizes_of_spin_moments_μB": {"Ni": 1.28, "Am": 5.69}, "net_spin_moment_μB_per_formula_unit": 17.53}, "without_it_on_the_same_k_points": {"sizes_of_spin_moments_μB": {"Ni": {"from": 1.21, "to": 1.34}, "Am": 5.9}, "net_spin_moment_μB_per_formula_unit": 18.0}, "list_of_orders": [{"order": "the ground state's order (spins opposed in all of the Ni–Ni pairs at 3.13 Å, half of the Am–Ni pairs at 3.36 Å, half at 5.24 Å and none of the Am–Am pairs at 5.55 Å)", "energy_meV_per_magnetic_atom": -8.1}, {"order": "parallel spins", "energy_meV_per_magnetic_atom": 0}, {"order": "Am opposed to Ni (spins opposed in none of the Ni–Ni pairs at 3.13 Å, all of the Am–Ni pairs at 3.36 Å, all at 5.24 Å and none of the Am–Am pairs at 5.55 Å)", "energy_meV_per_magnetic_atom": 7.7}]}, "ground_state": {"method": "r²SCAN", "program": "dft", "energy_above_hull_meV_per_atom": 18}, "notes_on_the_results": {"notes": ["By their coarse meshes of k-points, the list's energies can be several meV off.", "Spins are opposed in all of the Ni–Ni pairs at 3.11 Å and in half of the Am–Ni pairs at 3.36 Å. The pairs that S bridges at over 140° are Am–S–Ni at 5.22 Å (158°), half opposed; and Am–S–Am at 5.52 Å (146°) and 5.56 Å (152°), all parallel.", "This is the lowest state found from 12 collinear starts. The list's distances and energies, per Ni or Am atom, are from rougher runs with fewer k-points, on the structure relaxed from parallel spins. With the two compared states relaxed and with the full k-points, this state lies 11.6 meV per Ni or Am atom below parallel spins. The list leaves out further states, from +10.3 up.", "In its magnetic order, a distortion shifts atoms by up to 0.02 Å, which is averaged out in the structure that is given. Before that averaging, half of Am has 7 S at 2.81 to 2.96 Å and half has 7 S at 2.77 to 2.96 Å."]}}